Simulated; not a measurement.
{"title": "Cl₂ breaking its Cl–Cl bond, on bare Ru(10-10)", "sort": "an etchant's dissociation", "process": "chemical etching, by neutral molecules or atoms in a vacuum, with no ions, light or solvent", "equation": "the surface + Cl₂(g) → 2 Cl (each on 2 Ru)", "notation": "A star marks an atom that is bound to the rest of the solid, a dot a dangling bond, and (g) one molecule or atom in the gas.", "surface": "bare Ru(10-10). The search for paths began from the prepared form, but the energies count from one that was found later, and that r²SCAN+rVV10 puts 0.06 eV lower (with the same bonds).", "molecules": ["Cl₂, chlorine"], "series": [{"series": "A molecule breaks one of its bonds on a bare surface (the surface: bare Ru(10-10))", "what_changes": "the etchant", "here": "Cl₂"}, {"series": "A molecule breaks one of its bonds on a bare surface (the etchant: Cl₂)", "what_changes": "the surface and its site", "here": "bare Ru(10-10)"}], "method": {"slab": "The slab was cut from the bulk crystal, with 8 atomic layers. The lowest 4 are held at the bulk's places. For this record DFT relaxed all but the 32 held atoms of the slab's 64 (Ru₆₄), in a periodic cell of 10.79 by 10.07 Å at 122° (0.92 nm²) that is 25 Å high.", "dft": "Plane-wave PAW DFT, with a cutoff of 510 eV (around which the plane waves fade out), a 3×3 mesh of k-points centred on Γ, Gaussian smearing of 0.2 eV and a dipole correction. Each gas is one molecule in a box, at the same cutoff. Structures were converged on r²SCAN+rVV10's own forces, to 0.03 eV/Å unless a doubt says otherwise, by our optimiser, in which a learned potential only chooses the next point. Each energy is then a single point with a search for lower electronic states, magnetic ones included. The values in rev-vdW-DF2 and RPBE are such single points on r²SCAN+rVV10's structures, and not those methods' own minima or saddles. RPBE has no dispersion term, so can put a state that dispersion binds, as it does a large adsorbed molecule, far too high.", "search": "Paths were searched with the potential PET-MAD (PET-MAD-S 1.6, learned from r²SCAN without spin), with D3(BJ) added. From 6 choices of reacting atoms it relaxed 80 poses with the bonds half made, tried to climb from 16 of them to saddles, and drove the bonds from 10 other starts, and found 10 paths, repeats included. The choices were of these sorts: with only Cl drawn to Ru; with Cl drawn to Ru and Cl to Ru. One of the lowest paths was then tried in DFT. A lower path, or another reaction altogether, may exist. Any barrier between the gas and the path's start wasn't searched for in DFT. Beside those counts, a second search from 40 new starts, with another learned potential, offered DFT no further path. DFT also relaxed another form of the surface before the step, which another step's search on this surface had reached. The lowest product was sought from poses of the whole gas, and then by 395 relaxations in another learned potential, with the fragments set down at random sites or as in like cases' products. DFT relaxed 4 of the forms that those searches gave. The times that are listed leave out those searches' runs on the potentials.", "zero_point_terms": "They are harmonic, from the vibrations of 4 atoms at and around the reacting bonds, with all the others held.", "warnings": "The optimiser's points go through the program's interface for dynamics, which can warn of a trajectory's energy whenever the search jumps to an unrelated structure. A real change of electronic state at a given structure shows against its single point, and is then listed as a doubt."}, "known_errors": ["This sort of step hasn't been checked against measurements. Where 17 saddles from the same search were set against experiments, mostly for small molecules on silicon and metals, r²SCAN+rVV10's energy from the gas was off by 0.38 eV on average (70% of their mean size), and too low in 16. In a related check of 14 measured bonds of H, O, Cl and I atoms to metals, r²SCAN+rVV10 overbound by a mean 12% (28% in the four with a halogen), where RPBE erred by 5%.", "In a random 44 steps with a whole barrier, a harder search from another seed moved that by a mean 0.04 eV (3%), and lowered no highest saddle by over 0.05 eV, but in two it found only a barrier 0.3 or 0.5 eV (5 or 48%) higher. Of eight with a partial or stray path, it lowered one by 1.05 eV (75% of those barriers' mean). Of 11 with no barrier, it gave a saddle in one. ", "Energies are electronic ones, extrapolated to no smearing, with no zero-point, thermal or entropy terms and no spin–orbit coupling. They hold for this slab and coverage, and the slab's size wasn't varied for this case."], "doubts": ["Some of these results are doubtful; see the notes after them."], "reacting_bonds": {"mechanism_searched": "One Cl–Cl bond parts. The halves were drawn towards open atoms of the surface, but are free to end anywhere, or to part further.", "site_and_mechanism": "with Cl drawn to Ru and Cl to Ru", "bonds_to_break": ["Cl65–Cl66"], "pairs_that_the_search_drew_together": ["Ru49–Cl65", "Ru57–Cl66"]}, "outcome": "No barrier was found along this path. DFT followed it downhill to the reacted state. It starts 0.32 eV below the reactants apart, with the gas's nearest atom 3.7 Å from one of the surface's.", "values": [{"quantity": "barrier from the path's start to its end", "definition": "No saddle was found, in r²SCAN+rVV10. The other methods didn't test that.", "eV": {"r²SCAN+rVV10": 0.0}}, {"quantity": "reaction energy", "definition": "The energy of the path's end less that of the reactants apart. It's negative where the step releases energy. The product is the minimum in which this path ends, and may not be the lowest.", "eV": {"r²SCAN+rVV10": -5.65, "rev-vdW-DF2": -5.26, "RPBE": -4.43}, "agreement": "The slab's 2 methods with dispersion agree on the sign, and span 0.39 eV, or 7% of r²SCAN+rVV10's value. RPBE, without dispersion, has the same sign as r²SCAN+rVV10.", "zero_point_term_to_add_eV": {"r²SCAN+rVV10": 0.03}}], "notes": ["A separate search over sites and conformers found no product of this equation alone that lies more than 0.05 eV below this path's.", "In rev-vdW-DF2 the atoms' moments differ much from r²SCAN+rVV10's in the surface before the step and the path's end.", "In RPBE the atoms' moments differ much from r²SCAN+rVV10's in the surface before the step and the path's end."], "states": {"about": "All of these are r²SCAN+rVV10's, unless a key names another method. An atom's number is its place in the cell, and a bonded neighbour is any atom within about 1.3 times the sum of the covalent radii, which at a saddle can be a mere contact. Energies count from the surface before the step, with any arriving gas far away. Atoms' moments are Hirshfeld's. Where a molecule has no bound empty level, its LUMO is a state of its box. A d band's centre is taken from 10 eV below the Fermi level to 5 eV above. The dipole is the whole cell's, and is positive where its positive end is on top.", "in_order": [{"state": "the surface before the step", "is": "a minimum", "bonded_neighbours_Å": {"Ru49": "10 Ru at 2.61 to 2.70", "Ru57": "8 Ru at 2.60 to 2.70"}, "bader_charges_e": {"Ru49": -0.03, "Ru57": -0.05}, "moments_muB": {"cell": 0.0, "Ru49": 0.0, "Ru57": 0.77}, "work_function_eV": 4.86, "d_band_centres_from_the_fermi_level_eV": {"Ru49": -1.85, "Ru57": -1.68}, "cell's_moment_by_method_muB": {"r²SCAN+rVV10": 0.0, "rev-vdW-DF2": 0.0, "RPBE": 0.0}, "dipole_e_Å": 0.01}, {"state": "the arriving gas", "is": "a molecule of Cl₂", "lengths_Å": {"Cl65–Cl66": 1.99}, "bonded_neighbours_Å": {"Cl65": "Cl66 1.99", "Cl66": "Cl65 1.99"}, "bader_charges_e": {"Cl65": 0.0, "Cl66": 0.0}, "homo_lumo_gap_eV": {"r²SCAN+rVV10": 3.47}}, {"state": "the path's start", "is": "no minimum, but the point from which DFT's free relaxation began, as the potential's search placed it", "energy_eV": -0.32, "lengths_Å": {"Cl65–Cl66": 2.0, "Ru49–Cl65": 4.34, "Ru57–Cl66": 3.65}}, {"state": "the path's end", "is": "a minimum", "energy_eV": -5.65, "lengths_Å": {"Cl65–Cl66": 4.01, "Ru49–Cl65": 3.4, "Ru57–Cl66": 2.39}, "bonded_neighbours_Å": {"Ru49": "10 Ru at 2.60 to 2.69", "Ru57": "Cl66 2.39, 8 Ru at 2.62 to 2.73", "Cl65": "Ru62 2.39, Ru64 2.40", "Cl66": "Ru57 2.39, Ru63 2.40"}, "bader_charges_e": {"Ru49": 0.06, "Ru57": 0.13, "Cl65": -0.48, "Cl66": -0.48, "sum over the atoms from the gas": -0.96}, "moments_muB": {"cell": 0.0, "Ru49": 0.0, "Ru57": -0.51, "Cl65": 0.0, "Cl66": 0.0}, "work_function_eV": 5.22, "dipole_e_Å": -0.17, "other_bonds_since_the_reactants": "Ru62–Cl65, Ru63–Cl66 and Ru64–Cl65 formed"}]}, "structures": {"about": "Positions in Å of the reacting groups and the atoms that hold them, with the vacuum along +z. The minima and saddles are r²SCAN+rVV10's. The slab is periodic in its plane, so two bonded atoms may be printed a cell apart.", "the path's start": "Ru49 4.04 5.32 13.01; Ru57 5.39 7.44 13.71; Ru62 2.70 3.19 13.70; Ru63 2.69 7.44 13.70; Ru64 5.39 3.19 13.70; Cl65 4.11 5.32 17.35; Cl66 4.96 7.14 17.33", "the path's end": "Ru49 4.05 5.31 12.97; Ru57 5.38 7.45 13.74; Ru62 2.71 3.18 13.74; Ru63 2.71 7.44 13.74; Ru64 5.38 3.18 13.74; Cl65 4.05 3.32 15.72; Cl66 4.05 7.33 15.72"}, "notes_on_the_results": {"doubts": ["In r²SCAN+rVV10 this slab is slightly lower with weak magnetic moments, which are probably an artefact of the functional.", "The program warned of the electronic state or energy of the path's start (unconfirmed state)."]}, "run_times": ["search for the step's paths with the learned potential PET-MAD and D3(BJ) (66 atoms): 770 s on 16 vCPUs (AMD EPYC).", "starts for a second search with the learned potential PET-MAD and D3(BJ) (66 atoms): 193 s on 8 vCPUs (AMD EPYC).", "searches for saddles and their ends with a learned potential, and not DFT (66 atoms): 58 s on one shared H100.", "r²SCAN+rVV10 relaxation, with the learned potential PET-MAD choosing the steps, 8 runs (64 to 66 atoms): 277 to 2,999 s each on 16 vCPUs (AMD EPYC 9755, Intel Xeon, Intel Xeon 6975P-C, Intel Xeon Platinum 8259CL, Intel Xeon Platinum 8488C).", "r²SCAN+rVV10 single point, with a search for lower electronic states, 12 runs (64 to 66 atoms): 1,440 to 4,315 s each on 16 vCPUs (AMD EPYC, AMD EPYC 9755, Intel Xeon, Intel Xeon 6975P-C).", "r²SCAN+rVV10 relaxation of a molecule in the DFT code, with the learned potential PET-MAD choosing the steps (2 atoms): 10 s on 8 vCPUs (AMD EPYC).", "r²SCAN+rVV10 single point of a molecule in the DFT code, with a search for lower electronic states (2 atoms): 13 s on 8 vCPUs (AMD EPYC).", "r²SCAN+rVV10 search for saddles and their ends in the DFT code, with the learned potential PET-MAD choosing the steps, 2 runs (66 atoms): 1,971 to 3,856 s each on 16 vCPUs (AMD EPYC, Intel Xeon).", "rev-vdW-DF2 single point of a molecule in the DFT code, with a search for lower electronic states (2 atoms): 9 s on 8 vCPUs (AMD EPYC).", "RPBE single point of a molecule in the DFT code, with a search for lower electronic states (2 atoms): 5 s on 8 vCPUs (AMD EPYC).", "rev-vdW-DF2 single point, with a search for lower electronic states, 2 runs (64 to 66 atoms): 486 to 804 s each on 16 vCPUs (Intel Xeon, Intel Xeon 6975P-C).", "RPBE single point, with a search for lower electronic states, 2 runs (64 to 66 atoms): 256 to 561 s each on 16 vCPUs (AMD EPYC, AMD EPYC 9755).", "r²SCAN+rVV10 force constants by finite differences in the DFT code, 2 runs (64 to 66 atoms): 1,911 to 3,839 s each on 16 vCPUs (Intel Xeon, Intel Xeon 6975P-C).", "r²SCAN+rVV10 force constants by finite differences in the DFT code (2 atoms): 23 s on 8 vCPUs (AMD EPYC)."]}